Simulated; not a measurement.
{"title": "On GaF₃(01-12) with one added GaF₃ unit, one Ga atom takes 1 NMe₂ in exchange for the surface's halide", "sort": "ligand exchange", "process": "A model of a step in thermal atomic layer etching. Materials and reagents are varied systematically, so this pair needn't be a known or workable etch.", "surface": "GaF₃(01-12) with one added GaF₃ unit. The reacting atom is the added Ga. It starts with 6 F as neighbours, of which 1 F is terminal.", "notation": "Each energy is that of its equation's right side less the left, so it's negative where energy is released. What isn't in square brackets is a gas. NMe₂ is dimethylamide.", "series": [{"series": "On fluorides and fluorinated surfaces, a metal atom takes 1 NMe₂ in exchange for the surface's halide", "what_changes": "the surface", "here": "GaF₃(01-12) with one added GaF₃ unit"}, {"series": "On surfaces of GaF₃, a metal atom takes 1 NMe₂ in exchange for the surface's halide", "what_changes": "the face or the site", "here": "GaF₃(01-12) with one added GaF₃ unit"}, {"series": "On GaF₃(01-12) with one added GaF₃ unit, one Ga atom takes 1 of an anionic ligand in exchange for the surface's halide", "what_changes": "the ligand", "here": "NMe₂"}, {"series": "On GaF₃(01-12) with one added GaF₃ unit, one Ga atom takes one NMe₂ after another", "what_changes": "their number", "here": 1}], "method": {"slab": "The slab was cut from the crystal, at r²SCAN+rVV10's lattice, as a stoichiometric and nonpolar one whose ending the learned potential PET-MAD chose. Both its sides were relaxed in r²SCAN+rVV10 before its lowest atoms were held. One formula unit was then put on top, in the lowest place that the potential found, as a model of a rough surface. For this record DFT relaxed all but the 56 held atoms of the slab's 196 (Ga₄₉F₁₄₇), in a periodic cell of 14.21 by 14.21 Å at 86° (2.01 nm²) that is 32.5 Å high.", "dft": "Plane-wave PAW DFT in our DFT code, with a cutoff of 570 eV (around which the plane waves fade out), the Γ point alone, Gaussian smearing of 0.02 eV and a dipole correction. Each gas is one molecule in a box, at the same cutoff. Structures were converged on r²SCAN+rVV10's own forces, to 0.03 eV/Å unless a doubt says otherwise, by our optimiser, in which a learned potential only chooses the next point. Each energy is then a single point with a search for lower electronic states, magnetic ones included. The values in HSE06-D3(BJ), rev-vdW-DF2, RPBE and ωB97M-V are such single points on r²SCAN+rVV10's structures, and not those methods' own minima or saddles. RPBE has no dispersion term, so can put a state that dispersion binds, as it does a large adsorbed molecule, far too high.", "search": "Each changed surface was searched with the potential PET-MAD-S 1.6, learned from r²SCAN without spin, with D3(BJ) added, in 144 to 480 relaxations from random starts, short hot dynamics, ligands placed anew and hops of anions. Only forms in which every ligand is whole and bonded to the reacting atom, and no other metal atom has moved by over 1.6 Å, were counted. Those counts include a deeper search, from new starts and with more moves of anions, for the surface without its Ga atom and 3 F. The vacancy was also searched without the limit on moves, which gained 0.1 eV at most. Molecules' shapes and spins were searched with the learned potential OrbMol-v2. DFT relaxed the lowest one or few of each, and its own lowest is given. A lower form may exist.", "crystal": "The bulk crystal is GaF₃ in the space group R-3c, relaxed in r²SCAN+rVV10, with a 5×5×5 mesh of k-points."}, "known_errors": ["This sort missed our check against the temperatures at which chlorosilanes and TiCl₄ begin to etch fluoride powders, which tests only an order. Over 17 cases, the energy of an atom's whole removal from one flat face in r²SCAN+rVV10 put 28 of 38 like pairs (74%) in the measured order, where the mark was 75% and chance gives 50%. Those cases rest on seven slabs, and no other ligand or sort of surface was tested.", "A search with twice the effort and another seed led DFT to a form of one of the changed surfaces over 0.1 eV lower in 11 of 46 repeated cases (by up to 1.33 eV). Those repeats were made without any deeper search. On halides, slabs with 1.5 to 2.1 times the atoms changed 12 cases' energies by 0.076 eV on average (2.1% of their mean size), and by at most 0.22. VASP, on the same structures and where it found the same total moments, changed 26 cases' energies by 0.035 eV on average (1.3% of their mean size), and by at most 0.18. A finer k-mesh changed 24 cases' energies by 0.007 eV on average (0.2% of their mean size), and by at most 0.08.", "With two or more ligands on the atom, one search alone can miss a far lower form. ", "Molecules and crystals passed our check of the changes between like cases, against measured or tabulated enthalpies, which include the vibrations that these energies lack. r²SCAN+rVV10's mean errors, with their shares of the enthalpies' mean size, were 0.17 eV (5%) for 19 sublimations of halides, 0.10 eV (9%) for 13 gaseous dimers and adducts, 0.31 eV (33%) for 9 gas reactions that each exchange two to four F for Cl (half of it from InF₃ alone) and 0.33 eV (35%) for 4 reactions that form gaseous acetylacetonates. In the first two groups its values mostly lie above the enthalpies. On r²SCAN+rVV10's structures the four shares were 4, 8, 50 and 52% in HSE06-D3(BJ); 11, 10, 39 and 46% in rev-vdW-DF2; 43, 42, 41 and 53% in RPBE; 4, 5, 35 and 24% in ωB97M-V.", "Energies are electronic ones, extrapolated to no smearing, with no zero-point, thermal or entropy terms and no spin–orbit coupling. They hold for this slab and coverage, and the slab's size wasn't varied for this case.", "These are differences between minima. No barrier was calculated, nor any decomposition of the ligands, and each gas is the one written molecule, though some would condense or form larger ones."], "values": [{"quantity": "energy to take up the last ligand from its acid", "definition": "[the starting surface] + HNMe₂ → [the surface with 1 NMe₂ on its Ga atom and 1 F fewer] + HF", "eV": {"r²SCAN+rVV10": -0.37, "HSE06-D3(BJ)": -0.39, "rev-vdW-DF2": -0.44, "RPBE": 0.24, "ωB97M-V": -0.43}, "agreement": "The 4 methods with dispersion agree on the sign, and span 0.07 eV, or 19% of r²SCAN+rVV10's value. RPBE, without dispersion, has the opposite sign to r²SCAN+rVV10."}, {"quantity": "energy for the atom to leave with its ligands", "definition": "[the surface with 1 NMe₂ on its Ga atom and 1 F fewer] → [the surface without its Ga atom and 3 F] + GaF₂(NMe₂)", "eV": {"r²SCAN+rVV10": 3.6, "HSE06-D3(BJ)": 3.07, "rev-vdW-DF2": 2.79, "RPBE": 1.03, "ωB97M-V": 3.44}, "agreement": "The 4 methods with dispersion agree on the sign, and span 0.81 eV, or 22% of r²SCAN+rVV10's value. RPBE, without dispersion, has the same sign as r²SCAN+rVV10."}, {"quantity": "energy for the atom to leave as its plain halide", "definition": "[the starting surface] → [the surface without its Ga atom and 3 F] + GaF₃", "eV": {"r²SCAN+rVV10": 3.0, "HSE06-D3(BJ)": 2.49, "rev-vdW-DF2": 2.16, "RPBE": 0.95, "ωB97M-V": 2.8}, "agreement": "The 4 methods with dispersion agree on the sign, and span 0.84 eV, or 28% of r²SCAN+rVV10's value. RPBE, without dispersion, has the same sign as r²SCAN+rVV10."}, {"quantity": "energy of the whole removal from this site", "definition": "[the starting surface] + HNMe₂ → [the surface without its Ga atom and 3 F] + GaF₂(NMe₂) + HF", "eV": {"r²SCAN+rVV10": 3.23, "HSE06-D3(BJ)": 2.68, "rev-vdW-DF2": 2.34, "RPBE": 1.27, "ωB97M-V": 3.01}, "agreement": "The 4 methods with dispersion agree on the sign, and span 0.89 eV, or 28% of r²SCAN+rVV10's value. RPBE, without dispersion, has the same sign as r²SCAN+rVV10."}, {"quantity": "energy of the whole removal from the bulk crystal", "definition": "[one Ga atom's share of the bulk crystal] + HNMe₂ → GaF₂(NMe₂) + HF", "eV": {"r²SCAN+rVV10": 3.16, "HSE06-D3(BJ)": 2.72, "rev-vdW-DF2": 2.4, "RPBE": 1.46, "ωB97M-V": 2.96}, "agreement": "The 4 methods with dispersion agree on the sign, and span 0.76 eV, or 24% of r²SCAN+rVV10's value. RPBE, without dispersion, has the same sign as r²SCAN+rVV10."}, {"quantity": "dimerisation energy of the product", "definition": "2 GaF₂(NMe₂) → (GaF₂(NMe₂))₂", "eV": {"r²SCAN+rVV10": -2.74, "HSE06-D3(BJ)": -2.54, "rev-vdW-DF2": -2.4, "RPBE": -1.77, "ωB97M-V": -2.64}, "agreement": "The 4 methods with dispersion agree on the sign, and span 0.34 eV, or 12% of r²SCAN+rVV10's value. RPBE, without dispersion, has the same sign as r²SCAN+rVV10."}, {"quantity": "energy to take up the last ligand from another reagent", "definition": "[the starting surface] + Ga(NMe₂)₃ → [the surface with 1 NMe₂ on its Ga atom and 1 F fewer] + GaF(NMe₂)₂", "eV": {"r²SCAN+rVV10": -1.1, "HSE06-D3(BJ)": -1.07, "rev-vdW-DF2": -1.14, "RPBE": -0.68, "ωB97M-V": -1.12}, "agreement": "The 4 methods with dispersion agree on the sign, and span 0.07 eV, or 6% of r²SCAN+rVV10's value. RPBE, without dispersion, has the same sign as r²SCAN+rVV10."}, {"quantity": "energy of the whole removal from this site by that reagent", "definition": "[the starting surface] + Ga(NMe₂)₃ → [the surface without its Ga atom and 3 F] + GaF₂(NMe₂) + GaF(NMe₂)₂", "eV": {"r²SCAN+rVV10": 2.5, "HSE06-D3(BJ)": 1.99, "rev-vdW-DF2": 1.65, "RPBE": 0.36, "ωB97M-V": 2.32}, "agreement": "The 4 methods with dispersion agree on the sign, and span 0.85 eV, or 34% of r²SCAN+rVV10's value. RPBE, without dispersion, has the same sign as r²SCAN+rVV10."}], "notes": ["In the search for the surface with 1 NMe₂ on its Ga atom and 1 F fewer, the learned potential met a form 1.04 eV below its own lowest, in which a ligand broke up or bonded to another atom than a metal's, and which DFT didn't calculate. That form was passed over, so the state may be metastable."], "states": {"about": "All of these are r²SCAN+rVV10's, unless a key names another method. An atom's number is its place in the cell, and a bonded neighbour is any atom within about 1.3 times the sum of the covalent radii. A slab's gap and edges are those of the whole thin slab at its k-points, surface states and underside included, so they aren't the material's own. Where a molecule has no bound empty level, its LUMO is a state of its box. The dipole is the whole cell's, and is positive where its positive end is on top. Numbers differ from state to state. Positions are those of the reacting atom, its ligands and their bonded neighbours, or of the atoms around a vacancy, with the vacuum along +z.", "each": [{"state": "the starting surface", "formula": "Ga₄₉F₁₄₇", "bonded_neighbours_Å": {"Ga193": "F195 1.72, F194 1.91, F196 1.93, F177 1.97, F184 1.98, F172 2.29"}, "bonds_that_tie_it_to_the_surface_Å": {"Ga193": [1.91, 1.93, 1.97, 1.98, 2.29]}, "bader_charges_e": {"Ga193": 2.18}, "gap_eV": {"r²SCAN+rVV10": 4.47, "HSE06-D3(BJ)": 6.02}, "band_edges_from_the_vacuum_eV": {"r²SCAN+rVV10": {"highest_filled": -10.18, "lowest_empty": -5.71}, "HSE06-D3(BJ)": {"highest_filled": -11.37, "lowest_empty": -5.35}}, "dipole_e_Å": 0.08, "positions_Å": "F172 0.56 9.53 14.96; F177 -1.67 8.30 16.71; F184 1.10 10.98 16.79; Ga193 -0.15 9.48 17.13; F194 -1.40 10.79 16.54; F195 -0.20 9.50 18.85; F196 1.08 8.05 16.71"}, {"state": "the surface with 1 NMe₂ on its Ga atom and 1 F fewer", "formula": "Ga₄₉C₂H₆NF₁₄₆", "other_starts_relaxed_by_dft_lie_higher_by_eV": [0.15, 0.38, 0.79], "bonded_neighbours_Å": {"Ga192": "F194 1.74, F193 1.95, F195 1.98, F183 2.01, N196 2.03"}, "bonds_that_tie_it_to_the_surface_Å": {"Ga192": [1.95, 1.98, 2.01]}, "ligands'_bonds_to_metal_atoms_Å": ["NMe₂: N196–Ga15 1.96, N196–Ga192 2.03"], "rise_from_its_starting_place_Å": 0.03, "bader_charges_e": {"Ga192": 2.06, "N196": -1.23, "sum over the ligands": -0.36}, "gap_eV": {"r²SCAN+rVV10": 3.56, "HSE06-D3(BJ)": 4.65}, "band_edges_from_the_vacuum_eV": {"r²SCAN+rVV10": {"highest_filled": -8.81, "lowest_empty": -5.25}, "HSE06-D3(BJ)": {"highest_filled": -9.53, "lowest_empty": -4.89}}, "dipole_e_Å": 0.58, "positions_Å": "Ga15 -2.25 7.73 15.18; F183 1.08 10.96 16.77; Ga192 -0.21 9.46 17.17; F193 -1.41 10.87 16.54; F194 -0.05 9.64 18.89; F195 1.13 8.09 16.69; N196 -1.80 8.20 17.03; C197 -2.94 8.84 17.75; C198 -1.41 6.99 17.83; H199 -2.60 9.19 18.73; H200 -3.72 8.09 17.91; H201 -3.35 9.67 17.19; H202 -1.06 7.32 18.81; H203 -0.62 6.43 17.34; H204 -2.28 6.35 17.96"}, {"state": "HNMe₂", "formula": "C₂H₇N", "bonded_neighbours_Å": {"H1": "N2 1.01"}, "bader_charges_e": {"H1": 0.34, "N2": -1.03}}, {"state": "HF", "formula": "HF", "bonded_neighbours_Å": {"H1": "F2 0.92"}, "bader_charges_e": {"H1": 0.72, "F2": -0.72}}, {"state": "the surface without its Ga atom and 3 F", "formula": "Ga₄₈F₁₄₄", "other_starts_relaxed_by_dft_lie_higher_by_eV": [0.28, 0.46], "bonded_neighbours_Å": {"F172": "Ga44 1.84, Ga48 1.94", "F184": "Ga48 1.74", "F177": "Ga15 1.74", "Ga44": "F173 1.83, F96 1.84, F172 1.84, F171 1.85, F175 1.85", "Ga29": "F78 1.83, F135 1.84, F116 1.84, F77 1.85, F97 1.85"}, "gap_eV": {"r²SCAN+rVV10": 4.49, "HSE06-D3(BJ)": 6.03}, "dipole_e_Å": 0.01, "positions_Å": "Ga29 -2.14 11.32 14.68; Ga44 1.17 7.77 14.68; F172 1.01 9.45 15.44; F177 -2.69 8.33 16.70; F184 1.10 11.87 16.70"}, {"state": "GaF₂(NMe₂)", "formula": "GaC₂H₆NF₂", "bonded_neighbours_Å": {"Ga1": "F2 1.73, F3 1.73, N4 1.78"}, "bader_charges_e": {"Ga1": 1.89, "F2": -0.72, "F3": -0.72, "N4": -1.28}, "homo_lumo_gap_eV": {"r²SCAN+rVV10": 4.11, "HSE06-D3(BJ)": 5.01}, "positions_Å": "Ga1 7.44 7.96 8.93; F2 6.15 8.04 7.78; F3 6.94 7.86 10.59; N4 9.15 7.97 8.45; C5 10.23 7.91 9.41; C6 9.57 8.06 7.07; H7 9.84 7.84 10.43; H8 10.86 8.80 9.35; H9 10.86 7.03 9.23; H10 8.70 8.11 6.40; H11 10.17 7.19 6.78; H12 10.17 8.96 6.90"}, {"state": "GaF₃", "formula": "GaF₃", "bonded_neighbours_Å": {"Ga1": "F4 1.72, F2 1.72, F3 1.72"}, "bader_charges_e": {"Ga1": 2.07, "F4": -0.69}}, {"state": "(GaF₂(NMe₂))₂", "formula": "Ga₂C₄H₁₂N₂F₄", "bonded_neighbours_Å": {"Ga1": "F3 1.75, F2 1.75, N4 1.98, N16 1.98", "Ga13": "F14 1.75, F15 1.75, N16 1.98, N4 1.98"}, "bader_charges_e": {"Ga1": 1.92, "Ga13": 1.92, "F15": -0.74, "N16": -1.26}}, {"state": "Ga(NMe₂)₃", "formula": "GaC₆H₁₈N₃", "bonded_neighbours_Å": {"Ga1": "N11 1.81, N20 1.81, N2 1.81"}, "bader_charges_e": {"Ga1": 1.65, "N20": -1.27}}, {"state": "GaF(NMe₂)₂", "formula": "GaC₄H₁₂N₂F", "bonded_neighbours_Å": {"Ga1": "F2 1.76, N3 1.79, N12 1.79"}, "bader_charges_e": {"Ga1": 1.75, "F2": -0.75, "N12": -1.28}}]}, "run_times": ["r²SCAN+rVV10 relaxation in our DFT code, with the learned potential PET-MAD choosing the steps, 11 runs (192 to 204 atoms): 105 to 380 s each on 16 vCPUs (AMD EPYC, Intel Xeon).", "r²SCAN+rVV10 single point in our DFT code, with a search for lower electronic states, 11 runs (192 to 204 atoms): 132 to 470 s each on 16 vCPUs (AMD EPYC, AMD EPYC 9755, Intel Xeon).", "search for low forms with the learned potential PET-MAD and D3(BJ), 6 runs (192 to 204 atoms): 2,551 to 5,739 s each on 16 vCPUs (AMD EPYC, Intel Xeon).", "rev-vdW-DF2 single point in our DFT code, with a search for lower electronic states, 4 runs (192 to 204 atoms): 103 to 140 s each on 16 vCPUs (AMD EPYC, Intel Xeon).", "RPBE single point in our DFT code, with a search for lower electronic states, 4 runs (192 to 204 atoms): 83 to 168 s each on 16 vCPUs (AMD EPYC, Intel Xeon).", "HSE06-D3(BJ) single point in our DFT code, with a search for lower electronic states, 3 runs (192 to 196 atoms): 747 to 936 s each on 16 vCPUs (Intel Xeon).", "a run of our DFT code that needed more memory, 3 runs (192 to 196 atoms): 757 to 2,303 s each on 16 vCPUs (AMD EPYC, Intel Xeon).", "ωB97M-V single point in our DFT code, with a search for lower electronic states, 3 runs (192 to 196 atoms): 1,040 to 5,273 s each on 32 vCPUs (AMD EPYC, Intel Xeon).", "HSE06-D3(BJ) single point in our DFT code, with a search for lower electronic states (204 atoms): 29 s on one H100.", "ωB97M-V single point in our DFT code, with a search for lower electronic states (204 atoms): 79 s on one H100.", "search for a molecule's low forms with the learned potential OrbMol-v2, 7 runs (2 to 28 atoms): 16 to 105 s each on 8 vCPUs (AMD EPYC, Intel Xeon).", "r²SCAN+rVV10 relaxation of a molecule in our DFT code, with the learned potential OrbMol-v2 choosing the steps, 7 runs (2 to 28 atoms): 12 to 44 s each on 16 vCPUs (AMD EPYC).", "r²SCAN+rVV10 single point of a molecule in our DFT code, with a search for lower electronic states, 4 runs (2 to 12 atoms): 29 to 94 s each on 8 vCPUs (AMD EPYC, AMD EPYC 9755).", "rev-vdW-DF2 single point of a molecule in our DFT code, with a search for lower electronic states, 4 runs (2 to 12 atoms): 18 to 65 s each on 8 vCPUs (AMD EPYC, AMD EPYC 9755).", "RPBE single point of a molecule in our DFT code, with a search for lower electronic states, 4 runs (2 to 12 atoms): 9 to 40 s each on 8 vCPUs (AMD EPYC, AMD EPYC 9755).", "HSE06-D3(BJ) single point of a molecule in our DFT code, with a search for lower electronic states, 3 runs (2 to 10 atoms): 19 to 29 s each on 8 vCPUs (AMD EPYC).", "ωB97M-V single point of a molecule in our DFT code, with a search for lower electronic states, 3 runs (2 to 10 atoms): 61 to 83 s each on 8 vCPUs (AMD EPYC).", "HSE06-D3(BJ) single point of a molecule in our DFT code, with a search for lower electronic states, 2 runs (12 to 24 atoms): 33 to 53 s each on 16 vCPUs (AMD EPYC).", "ωB97M-V single point of a molecule in our DFT code, with a search for lower electronic states, 2 runs (12 to 24 atoms): 136 to 242 s each on 16 vCPUs (AMD EPYC, Intel Xeon).", "r²SCAN+rVV10 single point of a molecule in our DFT code, with a search for lower electronic states, 3 runs (20 to 28 atoms): 36 to 46 s each on 16 vCPUs (AMD EPYC).", "rev-vdW-DF2 single point of a molecule in our DFT code, with a search for lower electronic states, 3 runs (20 to 28 atoms): 24 to 33 s each on 16 vCPUs (AMD EPYC).", "RPBE single point of a molecule in our DFT code, with a search for lower electronic states, 3 runs (20 to 28 atoms): 15 to 23 s each on 16 vCPUs (AMD EPYC).", "HSE06-D3(BJ) single point of a molecule in our DFT code, with a search for lower electronic states, 2 runs (20 to 28 atoms): 13 to 15 s each on one H200.", "ωB97M-V single point of a molecule in our DFT code, with a search for lower electronic states, 2 runs (20 to 28 atoms): 17 to 29 s each on one H200.", "r²SCAN+rVV10 single point of the bulk crystal in our DFT code, with a search for lower electronic states (8 atoms): 5 s on 16 vCPUs (AMD EPYC).", "rev-vdW-DF2 single point of the bulk crystal in our DFT code, with a search for lower electronic states (8 atoms): 5 s on 16 vCPUs (AMD EPYC).", "RPBE single point of the bulk crystal in our DFT code, with a search for lower electronic states (8 atoms): 4 s on 16 vCPUs (AMD EPYC).", "HSE06-D3(BJ) single point of the bulk crystal in our DFT code, with a search for lower electronic states (8 atoms): 56 s on 16 vCPUs (AMD EPYC).", "ωB97M-V single point of the bulk crystal in our DFT code, with a search for lower electronic states (8 atoms): 18 s on one H200."]}